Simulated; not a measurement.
{"formula": "NaCo(CO3)(PO4)", "space_group": "P2_1", "property": "electric field gradients and quadrupole couplings", "method": {"name": "r²SCAN+U (U = 2.3 eV on Co)", "program": "dft", "known_error": "In our tests on 74 crystals, none a known magnet or with a U, 83 quadrupole couplings lay typically 10% from the measured ones, but small ones can be far off, and in four salts with nearly degenerate d orbitals Fe's Mössbauer splittings were mostly 1.6 to 3 times too large."}, "notes": ["The gradients are for atoms at rest. Vzz is the tensor's principal value of largest size. A coupling is the size of eQVzz/h, for the isotope's tabulated quadrupole moment Q (Stone, IAEA, INDC(NDS)-0833, 2021). A site's number counts its element's sites in the structure's order.", "The gradients are those of the magnetic state, whose order, uneven filling of the orbitals or slight distortion can give a site a gradient or an asymmetry that the structure's symmetry forbids. Where it makes a site's atoms differ, the largest is given. An NQR line leaves out the hyperfine field of that order, which would split it.", "The remaining notes are on the crystal's structure and ground state.", "In our tests on oxides, the gap in r²SCAN with a U missed measured ones by 0.5 eV on average, and was about as often too wide as too narrow.", "r²SCAN+U can choose the wrong magnetic order, or give one to a crystal that really has none."], "caution": "Some of these results are doubtful; see the notes after them.", "structure": {"cell": {"a": 4.973, "b": 6.018, "c": 9.151, "beta": 89.21}, "sites": [["Na", "2a", 0.212, 0, 0.2691], ["Co", "2a", 0.227, 0.8202, 0.8432], ["C", "2a", 0.3311, 0.8219, 0.5943], ["P", "2a", 0.2927, 0.3147, 0.9347], ["O", "2a", 0.0882, 0.8152, 0.6511], ["O", "2a", 0.1279, 0.3082, 0.0756], ["O", "2a", 0.2247, 0.5114, 0.8323], ["O", "2a", 0.2275, 0.122, 0.8294], ["O", "2a", 0.3899, 0.8326, 0.4651], ["O", "2a", 0.4052, 0.8229, 0.0304], ["O", "2a", 0.5047, 0.8166, 0.7023]], "relaxed_in": "r²SCAN+U (U = 2.3 eV on Co)", "starting_structure": "a calculated one from the Materials Project"}, "values": {"sites": {"Na": {"Vzz_1e21_V_per_m2": -1.12, "asymmetry": 0.56, "Vzz_axis": "at 12° to its shortest bond (to O)", "isotope": "23Na", "quadrupole_coupling_size_MHz": 2.81, "highest_NQR_line_MHz": 1.47}, "Co": {"Vzz_1e21_V_per_m2": -14.6, "asymmetry": 0.38, "isotope": "59Co", "quadrupole_coupling_size_MHz": 148, "highest_NQR_line_MHz": 31.3}, "C": {"Vzz_1e21_V_per_m2": 2.51, "asymmetry": 0.74}, "P": {"Vzz_1e21_V_per_m2": -1.01, "asymmetry": 0.85}, "O1": {"Vzz_1e21_V_per_m2": -11.1, "asymmetry": 0.63, "isotope": "17O", "quadrupole_coupling_size_MHz": 6.89, "highest_NQR_line_MHz": 1.94}, "O2": {"Vzz_1e21_V_per_m2": 10.9, "asymmetry": 0.34, "isotope": "17O", "quadrupole_coupling_size_MHz": 6.74, "highest_NQR_line_MHz": 1.98}, "O3": {"Vzz_1e21_V_per_m2": 11.3, "asymmetry": 0.39, "isotope": "17O", "quadrupole_coupling_size_MHz": 7.01, "highest_NQR_line_MHz": 2.05}, "O4": {"Vzz_1e21_V_per_m2": 11.6, "asymmetry": 0.44, "isotope": "17O", "quadrupole_coupling_size_MHz": 7.2, "highest_NQR_line_MHz": 2.09}, "O5": {"Vzz_1e21_V_per_m2": -8.92, "asymmetry": 0.97, "isotope": "17O", "quadrupole_coupling_size_MHz": 5.52, "highest_NQR_line_MHz": 1.47}, "O6": {"Vzz_1e21_V_per_m2": 10.2, "asymmetry": 0.65, "isotope": "17O", "quadrupole_coupling_size_MHz": 6.34, "highest_NQR_line_MHz": 1.78}, "O7": {"Vzz_1e21_V_per_m2": -11.7, "asymmetry": 0.69, "isotope": "17O", "quadrupole_coupling_size_MHz": 7.21, "highest_NQR_line_MHz": 2.01}}}, "ground_state": {"method": "r²SCAN+U", "program": "dft", "energy_above_hull_meV_per_atom": 89, "magnetic_order": "antiferromagnetic"}, "notes_on_the_results": {"notes": ["Where the asymmetry is near 1, Vzz's sign and axis say little.", "The remaining notes are on the crystal's structure and ground state.", "The crystal's relaxation moved far from the starting structure.", "The electrons with a U may settle in several states, and this is the lowest that a search found in this cell."]}, "run_times": {"this_property": ["r²SCAN+U single point with electric field gradients (44 atoms, 64 k-points, spin-polarised): 2.5 min on 16 vCPUs (Intel Xeon)."]}}